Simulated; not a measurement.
{"formula": "Hf2AlC", "space_group": "R-3m", "property": "Bader charges", "method": {"name": "r²SCAN, with Bader's analysis of the density", "program": "our DFT code", "known_error": "In our tests on over 100 crystals, our DFT code's and VASP's mean charges of an element differed by 0.01 e in the median, and by about 0.3 e at most, in perchlorates, where our DFT code's match a calculation with all the electrons."}, "notes": ["A Bader charge is not an oxidation state: in a salt it's usually smaller, and in an alloy it also counts how the atoms share the space.", "Our own script averages the atoms' charges, and gives any maximum of the density on a bond between two like atoms of a non-metal or metalloid to those atoms.", "Electrons between the atoms, as in an electride, count as an atom's unless the density has a maximum there.", "The values leave out spin–orbit coupling."], "caution": "The crystal's structure or ground state is in some doubt; see the notes after the results.", "structure": {"cell": {"a": 3.264, "c": 21.498}, "sites": [["Hf", "6c", 0, 0, 0.2248], ["Al", "3a", 0, 0, 0], ["C", "3b", 0, 0, 0.5]], "relaxed_in": "r²SCAN", "starting_structure": "a calculated one from the Alexandria database"}, "values": {"mean_charges_e": {"Hf": 1.59, "Al": -0.94, "C": -2.23}, "mean_basin_volumes_Å3": {"Hf": 14.1, "Al": 24.3, "C": 13.6}}, "ground_state": {"method": "r²SCAN", "program": "our DFT code", "energy_above_hull_meV_per_atom": 62, "magnetic_order": "none"}, "notes_on_the_results": {"notes": ["The remaining notes are on the crystal's structure and ground state.", "Another structure of this formula, one built by analogy in space group P6_3/mmc, lies 38 meV per atom below the crystal."]}, "run_times": {"this_property": ["Our DFT code, r²SCAN single point with Bader charges (4 atoms, 3,200 k-points): 19 s on 4 vCPUs (AMD EPYC)."]}}